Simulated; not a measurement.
{"formula": "RhV4S8", "space_group": "P-1", "property": "band gap", "method": {"name": "HSE06, without phonons or spin–orbit coupling", "program": "dft", "known_error": "In our tests on 44 magnetic insulators of 3d metals, HSE06 missed the measured gap, mostly an edge of absorption, by 0.7 eV on average, and was usually too wide."}, "notes": ["Whether the gap is direct is judged in the zone of the magnetic cell, which is twice as large as the crystal's primitive cell and folds its bands.", "HSE06 can open a false gap in a magnetic chalcogenide, pnictide or intermetallic compound of V, Cr, Fe, Co or Ni that is really a metal, or make a real gap far too wide: in one of our tests three times the measured one.", "The remaining notes are on the crystal's structure and ground state.", "r²SCAN can give a metal moments that are too large, or that the real one lacks, and can choose the wrong order."], "caution": "The crystal's structure or ground state is in some doubt; see the notes after the results.", "structure": {"cell": {"a": 6.446, "b": 6.558, "c": 6.759, "alpha": 104.55, "beta": 106.05, "gamma": 116.4}, "sites": [["Rh", "1a", 0, 0, 0], ["V", "2i", 0.2121, 0.7058, 0.4834], ["V", "2i", 0.2365, 0.7217, 0.9772], ["S", "2i", 0.2138, 0.4492, 0.1692], ["S", "2i", 0.2186, 0.4478, 0.6657], ["S", "2i", 0.2856, 0.027, 0.8274], ["S", "2i", 0.3049, 0.0186, 0.3218]], "relaxed_in": "r²SCAN", "starting_structure": "a calculated one from the Alexandria database"}, "values": {"band_gap_eV": 0.9, "gap_type": "indirect", "least_direct_gap_eV": 1.02}, "ground_state": {"method": "r²SCAN", "program": "dft", "energy_above_hull_meV_per_atom": 18, "band_gap_eV": 0.0, "magnetic_order": "antiferromagnetic"}, "notes_on_the_results": {"notes": ["The structure was relaxed as a metal's, since r²SCAN leaves it no gap.", "The remaining notes are on the crystal's structure and ground state.", "The crystal's relaxation began in space group C2/m with 13 atoms in the primitive cell, and didn't keep that symmetry.", "The ground state's bands, in r²SCAN, touch or overlap only slightly, and that functional can close a real gap."]}, "run_times": {"this_property": ["HSE06 single point with band energies, 2 runs (26 atoms, 40 k-points, bands at 9 k-points, spin-polarised): 79 to 94 s each on 32 vCPUs (AMD EPYC).", "PBEsol+U single point, 6 runs (26 atoms, 8 k-points, spin-polarised): 16 to 19 s each on 4 vCPUs (AMD EPYC), summing to 1.8 min.", "PBEsol+U search for the lowest filling of the orbitals (26 atoms, 8 k-points, spin-polarised, light settings): 2.9 min on 4 vCPUs (AMD EPYC).", "Together these used 1.9 vCPU-hours."]}}